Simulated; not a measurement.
{"material": "amorphous Al₅₃Si₄₇ oxide", "family": "amorphous high-κ oxides", "design": {"base": "Al", "second": "Si", "second_percent": 47, "third": null, "third_percent": 0, "fourth": null, "fourth_percent": 0, "nitrogen": 0}, "nominal_atomic_percent": {"Al": 19.38, "O": 63.44, "Si": 17.18}, "method": "One cell of this glass, which learned potentials quenched from the melt and DFT then relaxed. One cell's values scatter about the glass's. Springs kept the hot anions from pairing. So fast a quench leaves more disorder than a real glass has, and the composition may really crystallise or unmix. VASP then calculated the cells in r²SCAN+rVV10 at one k-point, without spin. A cell counts as relaxed if no force is over 0.15 eV/Å. A learned potential proposes how the ions follow a strain or a field, and directions in which it slides are pinned. That can leave one cell's modulus a fifth too high. The moduli are Voigt's averages, an upper bound. Neighbours are counted within 1.32 times the cation's usual distance to its three nearest anions, and their means are over the cations. The mean bond length averages each kind of bond's median. The formation energy is from the elements' crystals and molecules, whose runs had their own cutoff and k-meshes, with no correction. The electrons' responses are plain r²SCAN's. The spectrum is of independent electrons on a finer mesh, with the empty bands raised by HSE06's shift. Tauc's line is fitted where α is 30,000 to 200,000 per cm, and no gap is given where it ends well below the cells' lowest transitions. The index is at 633 nm, from ε∞ in a finite field, with that spectrum's dispersion.", "check_against_measurements": {"summary": "Against measurements on dense films and bulk glasses of oxides and oxynitrides, this method's mean error, and its root-mean-square error in a change, were: density 1% low and 5% (45 cases); Young's modulus 18% low and 21% (29 cases); index 1% high and 3% (34 cases); dielectric constant κ 3% low and 37% (76 cases); Tauc gap 13% low and 23% (31 cases, and 1 with no value). Over amorphous materials of all sorts, they were 1% high and 2% for 50 bond lengths, and 1% high and 13% for 53 coordination numbers. No formation energy or thermal conductivity was compared.", "properties": {"density": {"bar": "met", "least_change_taken_as_resolved": "12%"}, "Young's modulus": {"bar": "missed, with an error in a change of 21% (23% among films), against a bar of 11% and 64% for predicting no change", "least_change_taken_as_resolved": "26%"}, "refractive index": {"bar": "missed, with an error in a change of 4.1% among films, against a bar of 3.5% and 19% for predicting no change", "least_change_taken_as_resolved": "7%"}, "dielectric constant κ": {"bar": "missed, with an error in a change of 37% (45% among films), against a bar of 15% and 90% for predicting no change", "least_change_taken_as_resolved": "57%"}, "Tauc gap": {"bar": "missed, with an error in a change of 23%, against a bar of 9% and 39% for predicting no change", "least_change_taken_as_resolved": "26%"}, "mean bond length": {"bar": "missed, with an error in a change of 2.7% among films, against a bar of 2% and 22% for predicting no change", "least_change_taken_as_resolved": "4%"}, "mean coordination number": {"bar": "missed, with an error in a change of 13% (15% among films), against a bar of 10% and 69% for predicting no change", "least_change_taken_as_resolved": "17%"}}}, "atoms_in_the_cell": {"Al": 20, "O": 64, "Si": 17}, "density_g_per_cm3": 2.59, "youngs_modulus_gpa": 81.921, "mean_coordination": 4.162, "mean_bond_length_angstrom": 1.713, "formation_energy_ev_per_atom": -3.038, "bulk_modulus_gpa": 47.506, "shear_modulus_gpa": 33.779, "failures": [], "structure_from_the_learned_potential": {"cubic_cell_side_angstrom": 11.039, "positions_angstrom": {"Al": [[6.795, 5.099, 9.751], [8.417, 6.471, 8.132], [5.694, 10.317, 6.281], [0.148, 6.098, 2.622], [10.195, 3.235, 3.269], [7.239, 8.187, 10.358], [8.058, 5.504, 1.802], [3.969, 7.808, 4.615], [1.129, 8.885, 2.297], [2.509, 5.455, 4.892], [5.042, 1.528, 1.436], [9.108, 9.082, 3.757], [4.904, 2.528, 9.489], [1.66, 1.845, 9.771], [9.683, 1.032, 10.162], [5.519, 5.576, 4.076], [2.832, 3.031, 0.905], [5.328, 8.742, 8.338], [2.738, 0.721, 3.1], [0.246, 0.102, 7.642]], "O": [[6.899, 0.373, 5.884], [9.974, 7.125, 8.035], [6.7, 10.628, 3.45], [9.968, 3.409, 7.533], [6.246, 4.073, 4.36], [5.918, 1.192, 9.058], [10.367, 0.269, 0.52], [8.425, 4.888, 8.922], [10.352, 1.006, 6.511], [10.544, 9.684, 8.178], [6.357, 8.121, 0.768], [6.224, 2.501, 2.236], [4.347, 2.537, 0.1], [6.309, 9.543, 9.573], [7.961, 8.182, 4.706], [11.022, 4.842, 9.434], [7.289, 5.282, 0.329], [7.693, 6.381, 6.586], [1.534, 1.696, 0.525], [4.119, 6.805, 1.066], [0.053, 4.449, 2.471], [0.929, 6.25, 4.409], [2.034, 6.129, 10.595], [1.949, 10.808, 7.364], [8.189, 0.202, 9.965], [8.724, 9.02, 2.092], [4.539, 10.337, 7.63], [10.857, 1.766, 2.624], [4.11, 7.558, 8.328], [5.909, 0.302, 0.493], [3.43, 2.057, 2.258], [6.386, 6.198, 2.606], [8.913, 8.055, 10.645], [2.185, 1.278, 4.602], [5.553, 4.088, 9.17], [9.45, 2.773, 10.126], [0.076, 8.674, 0.942], [1.434, 10.727, 2.253], [8.412, 4.04, 2.804], [0.284, 8.328, 6.106], [3.813, 6.087, 3.871], [2.283, 8.538, 4.053], [1.298, 2.62, 6.75], [0.222, 1.093, 9.147], [2.932, 3.846, 5.201], [10.892, 8.416, 3.604], [9.572, 6.601, 1.833], [4.978, 8.372, 2.948], [6.412, 8.757, 6.878], [2.337, 5.436, 8.142], [2.127, 3.544, 10.04], [1.505, 7.877, 8.259], [6.924, 6.932, 9.133], [3.231, 1.353, 9.052], [4.718, 9.604, 4.956], [9.116, 10.656, 4.421], [1.611, 7.005, 1.983], [10.417, 3.271, 4.974], [7.962, 1.948, 4.107], [2.738, 4.617, 1.57], [5.607, 7.002, 5.185], [3.766, 1.612, 6.569], [2.882, 6.916, 6.063], [4.221, 10.873, 2.672]], "Si": [[0.411, 0.863, 1.48], [2.659, 6.105, 1.05], [9.591, 8.204, 1.037], [9.74, 3.898, 9.041], [3.334, 0.472, 7.66], [0.934, 7.882, 4.757], [5.48, 7.309, 1.752], [7.743, 0.399, 4.512], [1.581, 4.996, 9.53], [2.544, 2.368, 5.72], [6.601, 0.161, 10.087], [5.268, 9.944, 3.412], [7.107, 3.122, 3.38], [7.019, 7.575, 5.824], [0.004, 8.252, 7.741], [10.705, 2.559, 6.366], [2.737, 6.974, 7.755]]}}, "structure_relaxed_by_dft": {"cubic_cell_side_angstrom": 10.937, "positions_angstrom": {"Al": [[6.644, 5.05, 9.664], [8.361, 6.434, 8.051], [5.645, 10.186, 6.323], [0.156, 6.067, 2.592], [10.111, 3.246, 3.227], [7.243, 8.207, 10.305], [7.969, 5.468, 1.789], [3.934, 7.75, 4.568], [1.174, 8.804, 2.251], [2.465, 5.403, 4.831], [4.966, 1.467, 1.459], [9.038, 8.985, 3.655], [4.782, 2.483, 9.381], [1.619, 1.83, 9.668], [9.552, 1.009, 10.08], [5.428, 5.468, 4.04], [2.801, 3.01, 0.904], [5.516, 8.287, 8.307], [2.706, 0.715, 3.121], [0.172, 0.15, 7.541]], "O": [[6.85, 0.346, 5.899], [9.93, 7.038, 7.957], [6.717, 10.495, 3.457], [9.853, 3.485, 7.486], [6.204, 3.999, 4.361], [5.861, 1.198, 8.947], [10.252, 0.251, 0.529], [8.274, 4.89, 8.882], [10.177, 1.089, 6.436], [10.371, 9.631, 8.094], [6.413, 8.078, 0.828], [6.184, 2.403, 2.251], [4.307, 2.49, 0.115], [6.236, 9.431, 9.463], [7.909, 7.986, 4.526], [10.852, 4.812, 9.479], [7.159, 5.301, 0.32], [7.663, 6.273, 6.506], [1.484, 1.715, 0.519], [4.13, 6.798, 0.974], [0.082, 4.419, 2.374], [0.898, 6.188, 4.365], [2.029, 6.113, 10.46], [1.865, 10.74, 7.271], [8.09, 0.131, 9.884], [8.738, 9.036, 1.97], [4.449, 10.173, 7.585], [10.742, 1.739, 2.649], [4.11, 7.339, 8.235], [5.795, 0.24, 0.481], [3.362, 2.06, 2.278], [6.325, 6.116, 2.601], [8.909, 7.942, 10.459], [2.121, 1.243, 4.619], [5.393, 4.072, 9.063], [9.246, 2.738, 10.056], [0.175, 8.58, 0.85], [1.439, 10.632, 2.23], [8.346, 3.994, 2.764], [0.252, 8.298, 6.03], [3.753, 6.038, 3.801], [2.27, 8.5, 3.989], [1.275, 2.638, 6.744], [0.161, 1.119, 9.057], [2.924, 3.812, 5.165], [10.8, 8.31, 3.513], [9.482, 6.563, 1.791], [4.937, 8.307, 2.924], [6.433, 8.617, 6.786], [2.166, 5.4, 7.999], [2.114, 3.522, 9.913], [1.525, 7.903, 8.177], [6.788, 6.978, 9.008], [3.185, 1.31, 8.989], [4.697, 9.501, 4.947], [9.089, 10.484, 4.468], [1.64, 6.953, 1.965], [10.356, 3.373, 4.929], [7.96, 1.914, 4.119], [2.777, 4.602, 1.532], [5.547, 6.892, 5.14], [3.745, 1.601, 6.547], [2.818, 6.894, 5.973], [4.233, 10.828, 2.691]], "Si": [[0.395, 0.86, 1.483], [2.674, 6.082, 1.007], [9.584, 8.14, 0.957], [9.584, 3.888, 9.01], [3.295, 0.408, 7.596], [0.929, 7.827, 4.705], [5.467, 7.254, 1.738], [7.734, 0.37, 4.555], [1.518, 4.963, 9.439], [2.519, 2.348, 5.713], [6.492, 0.135, 9.973], [5.264, 9.861, 3.418], [7.069, 3.052, 3.379], [6.993, 7.448, 5.701], [0.006, 8.222, 7.666], [10.589, 2.632, 6.319], [2.688, 6.914, 7.661]]}}, "run_times": ["melt and quench on the learned potential PET-MAD-S 1.6 (with VASP's single points, to correct its pressure), 6 runs (96 to 104 atoms): 4,921 to 7,424 s each on 4 vCPUs (AMD EPYC).", "r²SCAN+rVV10 relaxation in VASP, 6 runs (96 to 104 atoms): 183 to 392 s each on 16 vCPUs (AMD EPYC, Intel Xeon).", "r²SCAN response to a field in VASP, 4 runs (101 to 104 atoms): 513 to 1,303 s each on 16 vCPUs (AMD EPYC, Intel Xeon).", "r²SCAN+rVV10 force constants in VASP, 4 runs (101 to 104 atoms): 355 to 579 s each on 16 vCPUs (AMD EPYC).", "r²SCAN+rVV10 elastic constants in VASP, 6 runs (96 to 104 atoms): 469 to 1,072 s each on 16 vCPUs (AMD EPYC, Intel Xeon).", "HSE06 levels in VASP, 4 runs (101 to 104 atoms): 97 to 164 s each on 16 vCPUs (AMD EPYC, Intel Xeon).", "r²SCAN optical spectrum in VASP, 4 runs (101 to 104 atoms): 340 to 608 s each on 16 vCPUs (AMD EPYC).", "r²SCAN response to a field in VASP (again, by damped steps, as the Born charges had missed their sum rule) (104 atoms): 1,266 s on 16 vCPUs (Intel Xeon)."]}